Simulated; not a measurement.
{"formula": "LaGa2", "space_group": "P6/mmm", "property": "vacancy", "of": {"defect": "Ga vacancy", "charge": 0}, "method": {"name": "r²SCAN supercell, relaxed in a fixed cell", "program": "dft", "known_error": "In 25 pure metals the vacancy's energy was 0.3 eV from the measured one on average and up to 1.1 eV off; no alloy or metallic compound was checked, and of magnetic compounds only two oxides, whose O vacancies were 0.3 and 0.9 eV too high."}, "notes": ["It is in a supercell of 48 atoms that repeats every 11.4 Å.", "Its cell was run without spin, so no moment was looked for.", "In the compound the chemical potential of Ga is at most its element's, and wherever it is lower, the vacancy costs less by as much."], "caution": "Some of these results are doubtful; see the notes after them.", "structure": {"cell": {"a": 4.296, "c": 4.49}, "sites": [["La", "1a", 0, 0, 0], ["Ga", "2d", "1/3", "2/3", 0.5]], "relaxed_in": "r²SCAN", "starting_structure": "a measured one from the Crystallography Open Database"}, "values": {"formation_energy_with_its_atom_put_in_its_element_eV": 2.32, "the_same_with_no_atom_moved_eV": 2.37, "element_as": "α-Ga (space group Cmce)", "change_of_net_moment_muB": null}, "ground_state": {"method": "r²SCAN", "program": "dft", "energy_above_hull_meV_per_atom": 0, "magnetic_order": "none"}, "notes_on_the_results": {"notes": ["Relaxing moves the nearest atoms: 3 Ga by 0.03 Å inwards on average.", "A learned potential (PET-OMat) gave DFT its first guess. It finds the crystal itself ready to distort, which may be its own error, so it didn't look for other minima, and one may be lower."]}, "run_times": {"this_property": ["The learned potential PET-OMat, relaxations of a supercell with a vacancy (47 atoms, 1 defect position): 15 s on 16 vCPUs (Intel Xeon).", "r²SCAN relaxation in a fixed cell, 2 runs (16 k-points, 4 steps): 43 s (48 atoms) and 47 s (47 atoms) on 16 vCPUs (AMD EPYC).", "r²SCAN single point, 2 runs (3 atoms): 7 s (256 k-points) and 16 s (2,000 k-points) on 4 vCPUs (AMD EPYC).", "r²SCAN single point, 2 runs (47 atoms): 30 s (16 k-points) and 1.9 min (5×5×5 k-mesh) on 16 vCPUs (AMD EPYC).", "Together these used 67 vCPU-minutes.", "Its runs, timed or not, include those on the perfect crystal, but not any shared ones behind its element's energy."]}}